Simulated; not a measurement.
{"material": "amorphous SiO₂/largely crystalline HfO₂ with an oxide layer of 75% Sc and 25% Bi", "family": "dipole layers between amorphous silica and largely crystalline hafnia", "design": {"dopant": "Bi", "codopant": "Sc", "share": 75}, "added_cations_1e14_per_cm2": {"Bi": 1.81, "Sc": 5.44}, "method": "Learned potentials made this structure. NEP89 quenched the two films, and PET-MAD relaxed them, and then, with every mass set to 25 u, melted the middle of the stack at 5000 K, held it at 3200 K for 4.5 ps, cooled it to 1400 K in 9 ps and then to 100 K, and relaxed it. r²SCAN at 500 eV (PAW, Γ point, dipole correction) then relaxed it for up to 12 steps, towards 0.12 eV/Å. Atoms tagged 0 stayed where the potentials put them, and those tagged 2 moved as one body. The undoped stacks' and crystalline oxides' values were calculated beforehand in the DFT code, with the same PAW files. A threshold shift is the vacuum step of a blank, which is the same stack with a layer of HfO₂, less this stack's.", "check_against_measurements": "This method missed its check: for six elements, differences between mean shifts were 0.32 V off, where 0.25 was allowed and predicting no change gives 0.44. That supports a large change's direction, and not its size. The other quantities are unchecked. No measured shift was compared for Bi. Measured with Sc alone, in other stacks: −0.05 V for a whole film of its oxide, with fixed charge taken out (Adachi et al., ECS Transactions 11(4), 157, 2007).", "limits": "There is no silicon channel, gate metal or fixed charge, and the layer was put at the interface by hand. The potentials have no explicit long-range electrostatics. PET-MAD's energies favour large dipoles more than r²SCAN's do, so it probably exaggerates differences between layers. The slab's free faces can set its gap. The melt's height is fixed by an assumed volume for each oxide, which the added thickness mostly repeats.", "note": "This is one small glass. Its step scatters from glass to glass by 0.6 to 1.2 V, depending on the layer, so only the mean of many is a prediction. A state's shares are as the DFT code divides it among the atoms, and another division would give other shares.", "zero_of_the_shifts": "The blank only adds HfO₂ to HfO₂, which should shift nothing, yet its vacuum step lies 0.26 ± 0.05 V from that of the stack with no layer, for an unknown cause. So the zero of these shifts is unsure by about that much, and those from the blank were mostly more negative than the measured ones.", "threshold_shift_of_all_cells_V": {"mean": -0.292, "standard_error": 0.066, "cells": 126, "mean_from_the_stack_with_no_layer": -0.022}, "r2SCAN": {"vacuum_step_hafnia_less_silica_eV": -1.753, "slab_gap_eV": 4.095, "highest_filled_state_shares": {"Si": 0.02, "O": 0.92, "Hf": 0.01, "Sc": 0.01, "Bi": 0.04}, "lowest_empty_state_shares": {"Si": 0.0, "O": 0.39, "Hf": 0.07, "Sc": 0.13, "Bi": 0.4}, "threshold_shift_V": -0.551, "largest_force_left_eV_per_angstrom": 0.086, "dopants": {"Bi": {"effective_coordination_number": 2.77, "oxygen_bond_angstrom": 2.094, "share_of_its_oxygens_on_Si": 0.5, "share_of_its_oxygens_on_Hf": 0.33}, "Sc": {"effective_coordination_number": 5.24, "oxygen_bond_angstrom": 2.097, "share_of_its_oxygens_on_Si": 0.44, "share_of_its_oxygens_on_Hf": 0.74}}, "Si_O_Si_bridges": 40, "oxygens_on_one_Si": 16, "O_O_bonds": 0}, "structure_from_the_learned_potentials": {"cell_angstrom": [10.5, 10.5, 29.0], "elements": "Si O Si Si Si O O Si O O Si O O O O O Si O Si O O O O Si O Si Si O O O O Si O O O Si Si Si O O O Si Si Si Si O Si O O O O O O Si O O Si O O O O O O O O O Si O O Si O O Hf Hf O O O O Hf O Hf O O O O O O O Hf O O O O Hf Hf O O O Hf Hf O O Hf Hf O O O Hf O O O O O O O Hf Hf O Hf O O O O O O O O Hf O Hf O Hf Hf O O Hf O Hf O Hf O Hf Hf O O Sc O Bi Sc O Sc Sc O O O O O O O Bi Sc O O Sc", "tags": "00010100000110000111010101100011010000111011011010101100001101001110101121222121112211121121222212212221221122112221221111221112121121122122111111111111111111111111", "positions_angstrom": [[4.517, 4.554, 6.219], [3.075, 4.313, 6.912], [4.161, 9.939, 6.236], [8.413, 9.086, 12.874], [8.043, 7.101, 6.302], [4.124, 0.956, 10.272], [4.951, 3.144, 5.562], [3.866, 0.668, 8.717], [1.1, 3.578, 8.579], [8.564, 9.489, 8.668], [5.426, 1.963, 6.579], [9.48, 10.298, 13.131], [0.552, 1.739, 12.359], [9.339, 2.092, 8.307], [1.422, 2.11, 6.472], [8.844, 5.83, 5.705], [1.598, 0.598, 7.052], [5.497, 4.802, 18.262], [4.326, 1.658, 11.727], [8.43, 8.642, 11.288], [9.036, 8.365, 6.364], [5.021, 5.566, 12.05], [6.899, 2.22, 7.145], [6.174, 4.624, 15.37], [2.257, 0.732, 8.531], [4.732, 6.776, 10.978], [9.426, 9.169, 10.06], [7.51, 6.721, 7.799], [4.508, 1.939, 7.933], [8.569, 0.456, 6.41], [10.475, 6.167, 12.262], [3.695, 9.449, 15.036], [5.689, 4.797, 7.326], [1.89, 6.911, 13.714], [2.621, 10.382, 6.017], [6.006, 6.187, 8.098], [9.541, 4.578, 6.421], [8.461, 1.982, 6.926], [3.165, 7.026, 10.777], [5.658, 6.274, 9.679], [9.996, 0.11, 10.576], [9.264, 9.726, 7.2], [5.962, 4.254, 12.34], [0.761, 5.722, 13.645], [1.624, 3.633, 7.026], [3.047, 2.312, 12.501], [0.192, 0.192, 12.055], [5.227, 0.574, 5.764], [5.355, 8.235, 11.497], [0.638, 4.596, 6.161], [1.277, 4.198, 13.359], [5.017, 7.252, 7.377], [3.763, 8.314, 16.231], [5.426, 9.348, 12.664], [9.304, 4.631, 8.054], [4.519, 5.859, 5.228], [5.155, 7.275, 5.751], [0.322, 10.137, 7.245], [6.924, 9.618, 13.153], [4.785, 0.328, 12.55], [6.736, 7.377, 5.367], [0.031, 5.998, 15.106], [4.384, 8.617, 5.33], [4.37, 9.854, 7.876], [0.069, 8.024, 10.02], [9.748, 3.805, 10.467], [1.609, 2.608, 13.22], [8.979, 3.137, 5.904], [4.209, 0.409, 15.483], [10.008, 3.449, 8.939], [5.4, 2.878, 11.63], [1.507, 2.056, 14.744], [3.7, 2.796, 22.252], [1.936, 6.311, 19.609], [8.943, 1.385, 21.767], [3.702, 1.424, 23.726], [1.953, 3.914, 21.95], [3.645, 10.414, 19.872], [0.201, 2.799, 22.247], [8.984, 2.264, 17.983], [5.468, 0.881, 19.726], [1.916, 7.585, 17.976], [5.448, 1.385, 21.766], [3.698, 6.683, 23.697], [8.946, 7.486, 18.013], [0.192, 7.707, 20.049], [2.108, 9.678, 14.974], [1.955, 9.17, 21.938], [5.494, 6.3, 19.687], [3.683, 5.271, 19.882], [7.2, 4.244, 23.77], [1.945, 4.704, 18.112], [3.697, 4.241, 23.772], [0.203, 8.054, 22.218], [5.448, 5.392, 23.336], [8.949, 3.911, 21.955], [7.38, 2.495, 20.115], [3.706, 9.48, 23.756], [8.953, 0.129, 23.344], [8.943, 0.999, 19.668], [5.448, 3.912, 21.96], [0.202, 4.244, 23.765], [7.203, 8.05, 22.222], [3.78, 3.76, 18.388], [0.2, 6.684, 23.69], [5.446, 6.639, 21.744], [3.53, 2.501, 19.953], [8.954, 6.321, 19.646], [5.458, 9.168, 21.941], [1.952, 6.643, 21.74], [0.227, 10.416, 19.763], [3.724, 2.589, 16.676], [7.198, 1.426, 23.728], [0.204, 9.481, 23.756], [0.202, 1.425, 23.717], [7.251, 3.712, 18.447], [3.704, 8.051, 22.22], [7.198, 6.684, 23.699], [8.822, 7.232, 15.75], [5.397, 7.542, 18.073], [7.219, 8.372, 16.264], [8.993, 4.8, 18.077], [8.944, 6.64, 21.741], [7.207, 9.481, 23.761], [7.197, 7.718, 20.045], [7.253, 5.188, 19.909], [8.955, 10.139, 17.965], [1.952, 5.392, 23.329], [5.366, 10.166, 17.986], [7.198, 2.798, 22.253], [0.18, 2.484, 20.109], [3.708, 8.918, 18.373], [8.95, 5.392, 23.331], [3.672, 7.77, 20.048], [7.224, 10.413, 19.827], [5.455, 0.13, 23.345], [1.956, 1.387, 21.765], [0.172, 3.717, 18.505], [8.953, 9.169, 21.939], [1.956, 0.13, 23.342], [2.162, 10.237, 17.806], [1.893, 1.016, 19.61], [2.372, 1.207, 16.253], [7.285, 0.744, 15.847], [8.736, 7.882, 13.88], [1.452, 7.702, 11.521], [1.35, 9.575, 12.12], [8.874, 5.673, 10.857], [5.574, 7.241, 16.026], [1.384, 2.103, 17.862], [0.132, 8.829, 18.325], [5.637, 1.541, 16.45], [0.212, 5.188, 19.915], [7.48, 4.582, 11.94], [10.409, 8.546, 16.204], [5.957, 3.915, 13.932], [4.827, 5.44, 15.753], [7.271, 5.855, 15.473], [4.633, 8.682, 13.958], [9.215, 0.803, 16.201], [7.199, 8.9, 18.284], [5.63, 2.276, 18.339], [6.688, 3.426, 16.349], [1.568, 7.707, 15.636]]}, "structure_after_r2SCAN": {"cell_angstrom": [10.5, 10.5, 29.0], "elements": "Si O Si Si Si O O Si O O Si O O O O O Si O Si O O O O Si O Si Si O O O O Si O O O Si Si Si O O O Si Si Si Si O Si O O O O O O Si O O Si O O O O O O O O O Si O O Si O O Hf Hf O O O O Hf O Hf O O O O O O O Hf O O O O Hf Hf O O O Hf Hf O O Hf Hf O O O Hf O O O O O O O Hf Hf O Hf O O O O O O O O Hf O Hf O Hf Hf O O Hf O Hf O Hf O Hf Hf O O Sc O Bi Sc O Sc Sc O O O O O O O Bi Sc O O Sc", "tags": "00010100000110000111010101100011010000111011011010101100001101001110101121222121112211121121222212212221221122112221221111221112121121122122111111111111111111111111", "positions_angstrom": [[4.517, 4.554, 6.219], [3.075, 4.313, 6.912], [4.161, 9.939, 6.236], [8.478, 8.9, 12.807], [8.043, 7.101, 6.302], [4.126, 0.832, 10.274], [4.951, 3.144, 5.562], [3.866, 0.668, 8.717], [1.1, 3.578, 8.579], [8.564, 9.489, 8.668], [5.426, 1.963, 6.579], [9.585, 10.072, 13.094], [0.63, 1.567, 12.285], [9.339, 2.092, 8.307], [1.422, 2.11, 6.472], [8.844, 5.83, 5.705], [1.598, 0.598, 7.052], [5.498, 4.343, 18.136], [4.387, 1.51, 11.715], [8.479, 8.508, 11.216], [9.036, 8.365, 6.364], [5.056, 5.41, 12.033], [6.899, 2.22, 7.145], [6.242, 4.297, 15.26], [2.257, 0.732, 8.531], [4.782, 6.632, 10.97], [9.46, 9.074, 10.001], [7.51, 6.721, 7.799], [4.508, 1.939, 7.933], [8.569, 0.456, 6.41], [10.548, 6.018, 12.147], [3.716, 9.124, 14.918], [5.689, 4.797, 7.326], [1.962, 6.702, 13.613], [2.621, 10.382, 6.017], [6.006, 6.187, 8.098], [9.541, 4.578, 6.421], [8.461, 1.982, 6.926], [3.225, 6.878, 10.735], [5.706, 6.164, 9.677], [10.044, -0.011, 10.545], [9.264, 9.726, 7.2], [6.0, 4.085, 12.261], [0.826, 5.527, 13.513], [1.624, 3.633, 7.026], [3.136, 2.135, 12.54], [0.268, 0.02, 12.001], [5.227, 0.574, 5.764], [5.444, 8.081, 11.443], [0.638, 4.596, 6.161], [1.333, 4.002, 13.273], [5.017, 7.252, 7.377], [3.756, 7.955, 16.075], [5.516, 9.191, 12.609], [9.304, 4.631, 8.054], [4.519, 5.859, 5.228], [5.155, 7.275, 5.751], [0.322, 10.137, 7.245], [7.008, 9.482, 13.093], [4.87, 0.169, 12.512], [6.736, 7.377, 5.367], [0.069, 5.772, 14.963], [4.384, 8.617, 5.33], [4.37, 9.854, 7.876], [0.093, 7.926, 9.911], [9.747, 3.758, 10.469], [1.665, 2.416, 13.182], [8.979, 3.137, 5.904], [4.237, 0.061, 15.399], [10.008, 3.449, 8.939], [5.436, 2.733, 11.516], [1.507, 1.829, 14.688], [3.705, 2.277, 22.108], [1.94, 5.849, 19.455], [8.948, 0.866, 21.623], [3.707, 0.905, 23.583], [1.958, 3.395, 21.806], [3.642, 9.927, 19.758], [0.206, 2.28, 22.104], [9.006, 1.82, 17.855], [5.461, 0.42, 19.567], [1.904, 7.159, 17.819], [5.454, 0.866, 21.622], [3.703, 6.165, 23.554], [8.966, 7.046, 17.85], [0.193, 7.228, 19.908], [2.132, 9.39, 14.851], [1.96, 8.652, 21.794], [5.495, 5.842, 19.529], [3.684, 4.8, 19.757], [7.206, 3.726, 23.627], [1.951, 4.266, 17.99], [3.702, 3.723, 23.629], [0.209, 7.535, 22.075], [5.454, 4.873, 23.192], [8.954, 3.392, 21.812], [7.384, 2.021, 19.976], [3.712, 8.961, 23.613], [8.958, -0.39, 23.2], [8.94, 0.539, 19.533], [5.454, 3.393, 21.817], [0.208, 3.725, 23.621], [7.208, 7.532, 22.079], [3.787, 3.31, 18.278], [0.205, 6.165, 23.546], [5.451, 6.12, 21.6], [3.565, 2.004, 19.814], [8.962, 5.861, 19.488], [5.463, 8.65, 21.797], [1.958, 6.125, 21.596], [0.238, 9.949, 19.631], [3.742, 2.222, 16.534], [7.203, 0.907, 23.584], [0.21, 8.963, 23.613], [0.208, 0.906, 23.574], [7.268, 3.266, 18.325], [3.71, 7.532, 22.076], [7.203, 6.165, 23.555], [8.837, 6.923, 15.623], [5.4, 7.092, 17.912], [7.225, 8.031, 16.137], [9.008, 4.358, 17.951], [8.95, 6.121, 21.597], [7.212, 8.962, 23.618], [7.204, 7.24, 19.897], [7.261, 4.725, 19.771], [8.942, 9.702, 17.857], [1.957, 4.873, 23.185], [5.373, 9.69, 17.883], [7.203, 2.279, 22.11], [0.19, 2.008, 19.974], [3.711, 8.476, 18.243], [8.955, 4.873, 23.187], [3.674, 7.284, 19.897], [7.22, 9.951, 19.709], [5.461, -0.389, 23.201], [1.962, 0.869, 21.621], [0.182, 3.269, 18.388], [8.958, 8.65, 21.795], [1.961, -0.389, 23.199], [2.188, 9.821, 17.67], [1.903, 0.544, 19.469], [2.38, 0.848, 16.116], [7.307, 0.351, 15.74], [8.74, 7.643, 13.762], [1.49, 7.554, 11.398], [1.437, 9.418, 12.026], [8.856, 5.612, 10.817], [5.582, 6.914, 15.857], [1.406, 1.676, 17.739], [0.127, 8.4, 18.215], [5.674, 1.226, 16.26], [0.22, 4.721, 19.795], [7.508, 4.466, 11.889], [10.401, 8.28, 16.083], [6.016, 3.618, 13.816], [4.892, 5.098, 15.641], [7.346, 5.513, 15.344], [4.72, 8.443, 13.854], [9.245, 0.358, 16.086], [7.185, 8.47, 18.172], [5.662, 1.822, 18.18], [6.74, 3.079, 16.219], [1.574, 7.425, 15.536]]}, "run_times": ["melt and quench of 2 cells with the learned potential PET-MAD, 64 runs (164 atoms): 3,296 to 5,388 s each on 4 vCPUs (AMD EPYC).", "r²SCAN relaxation, 126 runs (164 atoms): 92 to 1,962 s each on 16 vCPUs (AMD EPYC, Intel Xeon).", "HSE06 single point, 4 runs (164 atoms): 405 to 858 s each on 16 vCPUs (AMD EPYC, Intel Xeon)."]}